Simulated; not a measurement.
{"material": "amorphous SiO₂/largely crystalline HfO₂ with an oxide layer of 75% Zr and 25% Ga", "family": "dipole layers between amorphous silica and largely crystalline hafnia", "design": {"dopant": "Ga", "codopant": "Zr", "share": 75}, "added_cations_1e14_per_cm2": {"Ga": 1.81, "Zr": 5.44}, "method": "Learned potentials made this structure. NEP89 quenched the two films, and PET-MAD relaxed them, and then, with every mass set to 25 u, melted the middle of the stack at 5000 K, held it at 3200 K for 4.5 ps, cooled it to 1400 K in 9 ps and then to 100 K, and relaxed it. r²SCAN at 500 eV (PAW, Γ point, dipole correction) then relaxed it for up to 12 steps, towards 0.12 eV/Å. Atoms tagged 0 stayed where the potentials put them, and those tagged 2 moved as one body. The undoped stacks' and crystalline oxides' values were calculated beforehand in the DFT code, with the same PAW files. A threshold shift is the vacuum step of a blank, which is the same stack with a layer of HfO₂, less this stack's.", "check_against_measurements": "This method missed its check: for six elements, differences between mean shifts were 0.32 V off, where 0.25 was allowed and predicting no change gives 0.44. That supports a large change's direction, and not its size. The other quantities are unchecked. No measured shift was compared for Ga. No measured shift was compared for Zr.", "limits": "There is no silicon channel, gate metal or fixed charge, and the layer was put at the interface by hand. The potentials have no explicit long-range electrostatics. PET-MAD's energies favour large dipoles more than r²SCAN's do, so it probably exaggerates differences between layers. The slab's free faces can set its gap. The melt's height is fixed by an assumed volume for each oxide, which the added thickness mostly repeats.", "note": "This is one small glass. Its step scatters from glass to glass by 0.6 to 1.2 V, depending on the layer, so only the mean of many is a prediction. A state's shares are as the DFT code divides it among the atoms, and another division would give other shares.", "zero_of_the_shifts": "The blank only adds HfO₂ to HfO₂, which should shift nothing, yet its vacuum step lies 0.26 ± 0.05 V from that of the stack with no layer, for an unknown cause. So the zero of these shifts is unsure by about that much, and those from the blank were mostly more negative than the measured ones. This layer's mean shift is negative from the blank and positive from the stack with no layer, so the calculation doesn't show which way it moves a threshold.", "threshold_shift_of_all_cells_V": {"mean": -0.152, "standard_error": 0.068, "cells": 128, "mean_from_the_stack_with_no_layer": 0.113}, "r2SCAN": {"vacuum_step_hafnia_less_silica_eV": -0.45, "slab_gap_eV": 3.941, "highest_filled_state_shares": {"Si": 0.0, "O": 0.96, "Hf": 0.04, "Ga": 0.0, "Zr": 0.0}, "lowest_empty_state_shares": {"Si": 0.03, "O": 0.52, "Hf": 0.12, "Ga": 0.1, "Zr": 0.22}, "threshold_shift_V": -1.094, "largest_force_left_eV_per_angstrom": 1.037, "dopants": {"Ga": {"effective_coordination_number": 4.73, "oxygen_bond_angstrom": 1.933, "share_of_its_oxygens_on_Si": 0.12, "share_of_its_oxygens_on_Hf": 0.62}, "Zr": {"effective_coordination_number": 4.69, "oxygen_bond_angstrom": 2.041, "share_of_its_oxygens_on_Si": 0.37, "share_of_its_oxygens_on_Hf": 0.56}}, "Si_O_Si_bridges": 40, "oxygens_on_one_Si": 15, "O_O_bonds": 0}, "structure_from_the_learned_potentials": {"cell_angstrom": [10.5, 10.5, 29.0], "elements": "Si O Si Si Si O O O O Si O O Si O O O O O Si O O Si O O Si Si O Si O Si O O O O Si O O Si O Si O O O Si Si O Si Si Si O Si O O O Si O O O O O O O O Si O O O O O Si O O Hf O Hf O O O O O O Hf O O O Hf Hf O Hf O O Hf Hf Hf O O Hf O Hf O O Hf Hf Hf O Hf O O O Hf O O Hf Hf Hf O O O O O O Hf O O Hf O O O O O O O O O O Hf O O Hf Hf O O O O O O O Ga O O Zr O O O O O O Zr Zr Ga O Zr O Zr Zr O O", "tags": "00001001110001000001110011011001110110111000011011000011100110111100100022121212221221212222211121112112212222112212212112211122222111111211111111111111111111111111111", "positions_angstrom": [[8.664, 9.329, 6.245], [10.185, 8.838, 6.184], [7.684, 6.596, 6.098], [7.259, 2.282, 8.524], [8.7, 8.826, 11.101], [2.057, 10.131, 6.166], [5.978, 1.662, 7.73], [0.772, 3.533, 14.988], [5.092, 4.979, 14.973], [2.807, 2.38, 9.102], [9.453, 3.037, 5.251], [3.985, 9.291, 7.641], [4.941, 5.082, 6.271], [1.418, 7.366, 10.594], [10.035, 4.465, 7.5], [1.264, 8.725, 8.23], [8.048, 9.364, 7.765], [1.68, 3.224, 8.297], [7.469, 8.053, 8.564], [2.367, 1.956, 10.578], [2.649, 5.117, 11.25], [1.991, 0.682, 11.504], [6.226, 5.941, 5.755], [8.746, 0.332, 5.634], [5.292, 4.368, 9.17], [4.05, 6.112, 14.412], [8.416, 2.32, 7.408], [7.278, 0.997, 11.341], [4.176, 3.216, 9.31], [5.539, 1.998, 6.184], [4.389, 0.881, 5.914], [0.415, 5.712, 12.488], [3.924, 8.428, 10.331], [7.664, 1.477, 9.84], [3.386, 0.126, 6.955], [1.308, 1.333, 17.008], [0.446, 5.024, 9.908], [2.026, 5.938, 6.118], [5.588, 8.745, 12.796], [4.84, 10.162, 12.398], [6.783, 3.763, 9.021], [6.88, 1.986, 5.261], [7.811, 8.13, 5.496], [4.512, 8.522, 8.942], [0.859, 4.606, 8.414], [9.838, 8.716, 9.987], [0.288, 8.855, 15.587], [1.22, 8.806, 6.608], [1.199, 5.846, 11.095], [7.175, 5.12, 12.852], [9.922, 4.499, 5.871], [8.8, 5.603, 5.476], [1.813, 5.718, 7.719], [5.887, 7.891, 8.424], [4.166, 5.051, 11.717], [8.096, 2.88, 17.563], [7.283, 2.156, 12.465], [4.932, 5.23, 7.874], [3.539, 5.602, 5.653], [1.346, 10.086, 10.518], [1.026, 1.274, 12.652], [0.9, 5.006, 5.355], [5.2, 5.334, 10.483], [0.947, 8.706, 9.822], [7.487, 8.145, 10.196], [8.691, 7.822, 12.352], [4.967, 3.49, 5.96], [1.839, 7.519, 5.865], [3.289, 10.422, 12.11], [8.409, 1.913, 5.837], [7.998, 6.759, 7.712], [3.024, 1.074, 8.199], [6.272, 5.226, 22.223], [7.384, 3.477, 21.933], [2.175, 0.084, 18.588], [10.105, 10.474, 21.735], [1.306, 9.288, 16.857], [7.714, 1.728, 23.747], [9.264, 5.878, 15.299], [4.905, 1.724, 23.699], [10.104, 3.47, 21.731], [3.608, 10.474, 23.322], [1.09, 7.514, 15.127], [2.136, 10.473, 21.93], [7.385, 10.479, 21.933], [5.94, 9.147, 15.039], [1.02, 1.724, 22.212], [6.77, 5.524, 17.175], [1.022, 8.724, 22.215], [2.463, 8.725, 23.744], [2.463, 1.726, 23.738], [8.86, 3.474, 23.32], [1.022, 5.223, 22.213], [7.416, 3.242, 19.44], [3.604, 8.938, 17.877], [6.986, 7.387, 14.587], [6.273, 8.728, 22.221], [4.092, 0.743, 18.88], [8.857, 6.49, 20.121], [0.681, 3.78, 17.681], [4.856, 10.477, 21.739], [2.731, 7.634, 16.679], [1.576, 5.207, 18.706], [8.859, 10.476, 23.322], [7.716, 5.225, 23.749], [7.444, 1.231, 16.251], [10.157, 1.725, 23.691], [4.906, 5.225, 23.698], [2.134, 6.974, 21.931], [6.269, 1.727, 22.222], [9.954, 0.063, 18.477], [1.901, 1.751, 19.749], [3.608, 6.973, 23.323], [3.606, 3.474, 23.322], [8.236, 0.05, 19.882], [10.103, 6.973, 21.731], [4.906, 8.724, 23.694], [3.033, 4.552, 19.782], [2.463, 5.224, 23.744], [9.008, 8.591, 19.951], [5.519, 3.516, 18.739], [8.862, 6.974, 23.323], [7.716, 8.73, 23.748], [1.333, 9.114, 19.694], [10.003, 2.048, 17.882], [6.38, 8.382, 16.914], [4.855, 6.974, 21.738], [10.158, 5.222, 23.688], [4.855, 3.474, 21.739], [2.135, 3.476, 21.926], [10.158, 8.719, 23.691], [2.768, 1.89, 14.976], [9.056, 6.791, 18.198], [1.204, 6.98, 17.878], [6.562, 1.596, 20.187], [10.345, 8.54, 18.391], [7.394, 5.166, 20.134], [7.384, 6.978, 21.938], [7.965, 6.898, 16.44], [3.778, 2.74, 19.615], [9.064, 2.01, 19.735], [6.462, 9.161, 19.991], [7.503, 10.283, 14.932], [3.54, 5.951, 17.446], [8.356, 10.312, 11.619], [6.019, 2.55, 15.355], [4.584, 3.656, 12.432], [4.456, 1.408, 15.282], [5.758, 0.388, 11.272], [4.493, 6.252, 12.813], [6.888, 7.054, 12.679], [9.426, 8.551, 16.402], [2.587, 5.548, 14.7], [4.158, 7.6, 15.11], [9.431, 1.561, 15.877], [4.996, 0.297, 13.897], [7.345, 0.26, 18.03], [5.496, 9.701, 18.349], [6.248, 3.546, 13.482], [1.995, 3.018, 16.41], [5.294, 0.216, 16.399], [5.032, 4.667, 17.088], [0.166, 5.427, 20.038], [0.498, 5.524, 14.456], [0.689, 1.409, 14.595], [3.492, 3.188, 17.415], [0.284, 9.972, 14.479]]}, "structure_after_r2SCAN": {"cell_angstrom": [10.5, 10.5, 29.0], "elements": "Si O Si Si Si O O O O Si O O Si O O O O O Si O O Si O O Si Si O Si O Si O O O O Si O O Si O Si O O O Si Si O Si Si Si O Si O O O Si O O O O O O O O Si O O O O O Si O O Hf O Hf O O O O O O Hf O O O Hf Hf O Hf O O Hf Hf Hf O O Hf O Hf O O Hf Hf Hf O Hf O O O Hf O O Hf Hf Hf O O O O O O Hf O O Hf O O O O O O O O O O Hf O O Hf Hf O O O O O O O Ga O O Zr O O O O O O Zr Zr Ga O Zr O Zr Zr O O", "tags": "00001001110001000001110011011001110110111000011011000011100110111100100022121212221221212222211121112112212222112212212112211122222111111211111111111111111111111111111", "positions_angstrom": [[8.664, 9.329, 6.245], [10.185, 8.838, 6.184], [7.684, 6.596, 6.098], [7.259, 2.282, 8.524], [8.75, 8.863, 11.093], [2.057, 10.131, 6.166], [5.978, 1.662, 7.73], [1.01, 3.374, 14.985], [5.326, 5.022, 14.944], [2.825, 2.389, 9.097], [9.453, 3.037, 5.251], [3.985, 9.291, 7.641], [4.941, 5.082, 6.271], [1.377, 7.322, 10.589], [10.035, 4.465, 7.5], [1.264, 8.725, 8.23], [8.048, 9.364, 7.765], [1.68, 3.224, 8.297], [7.469, 8.053, 8.564], [2.41, 1.952, 10.577], [2.793, 5.192, 11.219], [2.106, 0.642, 11.482], [6.226, 5.941, 5.755], [8.746, 0.332, 5.634], [5.309, 4.368, 9.165], [4.238, 6.106, 14.387], [8.416, 2.32, 7.408], [7.338, 1.031, 11.363], [4.198, 3.214, 9.299], [5.539, 1.998, 6.184], [4.389, 0.881, 5.914], [0.541, 5.613, 12.526], [3.905, 8.382, 10.318], [7.669, 1.482, 9.837], [3.386, 0.126, 6.955], [1.622, 1.253, 17.499], [0.506, 4.967, 9.938], [2.026, 5.938, 6.118], [5.725, 8.811, 12.911], [4.956, 10.233, 12.539], [6.802, 3.773, 8.98], [6.88, 1.986, 5.261], [7.811, 8.13, 5.496], [4.512, 8.522, 8.942], [0.859, 4.606, 8.414], [9.905, 8.855, 9.999], [0.583, 8.702, 15.714], [1.22, 8.806, 6.608], [1.282, 5.797, 11.114], [7.327, 5.111, 12.869], [9.922, 4.499, 5.871], [8.8, 5.603, 5.476], [1.813, 5.718, 7.719], [5.887, 7.891, 8.424], [4.299, 5.096, 11.737], [8.357, 2.835, 17.661], [7.406, 2.194, 12.467], [4.932, 5.23, 7.874], [3.539, 5.602, 5.653], [1.596, 10.002, 10.486], [0.973, 1.144, 12.522], [0.9, 5.006, 5.355], [5.302, 5.329, 10.471], [1.001, 8.685, 9.825], [7.545, 8.197, 10.173], [8.793, 7.815, 12.302], [4.967, 3.49, 5.96], [1.839, 7.519, 5.865], [3.406, 10.492, 12.208], [8.409, 1.913, 5.837], [7.998, 6.759, 7.712], [3.024, 1.074, 8.199], [6.569, 5.121, 22.364], [7.681, 3.371, 22.074], [2.485, -0.015, 18.852], [10.402, 10.369, 21.876], [1.588, 9.18, 16.974], [8.012, 1.622, 23.888], [9.514, 5.815, 15.343], [5.203, 1.618, 23.84], [10.401, 3.364, 21.872], [3.905, 10.368, 23.463], [1.363, 7.32, 15.327], [2.433, 10.368, 22.071], [7.683, 10.373, 22.074], [6.19, 9.198, 15.088], [1.318, 1.618, 22.353], [7.04, 5.413, 17.129], [1.319, 8.618, 22.356], [2.761, 8.619, 23.886], [2.76, 1.621, 23.879], [9.157, 3.368, 23.461], [1.319, 5.117, 22.354], [7.582, 3.144, 19.491], [3.904, 8.795, 18.084], [7.24, 7.41, 14.651], [6.57, 8.622, 22.362], [4.405, 0.685, 18.885], [9.184, 6.318, 20.234], [0.965, 3.656, 17.695], [5.153, 10.371, 21.88], [3.016, 7.546, 16.852], [1.891, 5.023, 18.759], [9.156, 10.371, 23.463], [8.014, 5.119, 23.89], [7.637, 1.248, 16.357], [10.455, 1.619, 23.832], [5.204, 5.12, 23.838], [2.432, 6.868, 22.072], [6.567, 1.622, 22.363], [10.19, -0.096, 18.649], [2.376, 1.527, 20.15], [3.906, 6.867, 23.464], [3.903, 3.368, 23.463], [8.524, -0.157, 19.992], [10.4, 6.867, 21.872], [5.203, 8.618, 23.836], [3.362, 4.116, 19.618], [2.76, 5.118, 23.884], [9.298, 8.42, 20.089], [5.718, 3.362, 18.66], [9.159, 6.869, 23.464], [8.013, 8.625, 23.889], [1.581, 8.968, 19.877], [10.223, 1.871, 18.026], [6.648, 8.354, 16.965], [5.152, 6.869, 21.879], [10.455, 5.116, 23.829], [5.152, 3.369, 21.88], [2.432, 3.37, 22.067], [10.455, 8.614, 23.832], [2.66, 1.234, 15.042], [9.307, 6.66, 18.309], [1.526, 6.873, 18.086], [6.498, 1.656, 20.326], [10.646, 8.39, 18.525], [7.665, 5.041, 20.22], [7.681, 6.872, 22.079], [8.245, 6.829, 16.484], [4.314, 2.443, 19.944], [9.17, 1.859, 19.867], [6.769, 9.103, 20.08], [7.75, 10.31, 15.01], [3.683, 5.714, 17.399], [8.39, 10.33, 11.646], [6.275, 2.56, 15.408], [4.705, 3.71, 12.474], [4.513, 1.407, 15.513], [5.818, 0.434, 11.353], [4.707, 6.317, 12.79], [7.017, 7.042, 12.768], [9.712, 8.441, 16.536], [2.805, 5.434, 14.413], [4.319, 7.533, 15.191], [9.712, 1.395, 16.068], [5.162, 0.378, 14.025], [7.591, 0.26, 18.162], [5.797, 9.604, 18.404], [6.377, 3.558, 13.54], [2.126, 2.732, 16.403], [5.562, 0.195, 16.489], [5.31, 4.558, 17.032], [0.519, 5.287, 20.155], [0.749, 5.383, 14.485], [0.762, 1.221, 14.464], [3.952, 2.927, 16.628], [0.54, 9.746, 14.532]]}, "run_times": ["melt and quench of 2 cells with the learned potential PET-MAD, 64 runs (167 atoms): 3,161 to 8,061 s each on 4 vCPUs (AMD EPYC).", "r²SCAN relaxation, 128 runs (167 atoms): 102 to 1,540 s each on 16 vCPUs (AMD EPYC, Intel Xeon).", "HSE06 single point, 4 runs (167 atoms): 429 to 644 s each on 16 vCPUs (AMD EPYC)."]}